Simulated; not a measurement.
{"formula": "SrRu2Zn2B", "space_group": "P4/mmm", "property": "optical response and colour of a metal", "method": {"name": "r²SCAN", "program": "dft", "known_error": "In our tests on 21 metals, its reflectance near 633 nm missed the measured one by 4 percentage points in the median, but by 19 to 28 in copper, TiN and AuAl₂, and in an earlier test by 38 in VN."}, "notes": ["The spectrum is that of independent particles, without local fields or spin–orbit coupling. The free electrons' damping isn't calculated, but taken as 0.1 eV. The transitions between bands are smeared by 0.1 eV, and their lifetimes, which would smooth peaks and dips, are left out.", "A reflectance is a flat surface's at normal incidence, and the colour is that of its mirror reflection in daylight. They and ε are means over polarisations. The film is free-standing and has that mean ε, and the sunlight is AM1.5G. The sphere is far smaller than the wavelength, and a value for a range is a mean over photon energy. The dip is the lowest clear local minimum from 390 to 750 nm, and its place is only rough.", "These are the figures of the magnetic order that is given, and can change much with that order. The plasma energy and colour can be far off if the moments are false.", "The lowest plasmon is taken as the first energy at which ε₁ rises through zero with an ε₂ under 2, or under 5 if that zero is sharp. The strongest peak of energy loss can lie far higher."], "caution": "The crystal's structure or ground state is in some doubt; see the notes after the results.", "values": {"unscreened_plasma_energy_of_free_electrons_eV": 3.17, "polarisation_of_plasmon_and_onset": "none, as they are those of the mean ε", "lowest_plasmon_eV": 4.87, "interband_onset_eV": null, "width_of_clear_window_above_plasmon_eV": 0.0, "reflectance_percent": {"450 nm": 43, "550 nm": 38, "633 nm": 36, "650 nm": 37}, "permittivity_at_633_nm": {"ε1": 4.5, "ε2": 8.0}, "dip_in_reflectance": {"wavelength_nm": 610, "reflectance_percent": 35}, "interband_ε2": {"0.5 eV": 45, "0.75 eV": 47, "1 eV": 30, "1.25 eV": 15, "1.5 eV": 9.1, "2 eV": 8.0, "3 eV": 11, "5 eV": 4.3}, "colour_CIELAB": {"L*": 68, "a*": -1, "b*": -5, "C*": 6}, "sunlight_absorbed_by_an_opaque_piece_percent": 50, "daylight_through_a_10_nm_film_percent": 38, "width_of_hyperbolic_range_eV": 0.0, "absorption_of_a_small_sphere_in_water_um2_per_um3": {"400 to 700 nm": 17, "700 to 1350 nm": 9.2}, "mean_interband_ε2_from_800_to_2500_nm": 29}, "structure": {"cell": {"a": 4.207, "c": 5.659}, "sites": [["Sr", "1a", 0, 0, 0], ["Ru", "2e", 0, 0.5, 0.5], ["Zn", "2h", 0.5, 0.5, 0.2423], ["B", "1b", 0, 0, 0.5]], "relaxed_in": "r²SCAN", "starting_structure": "a calculated one, made by putting other elements into a structure from the Materials Project or the Crystallography Open Database and relaxing it with the learned potential PET-OMat"}, "ground_state": {"method": "r²SCAN", "program": "dft", "energy_above_hull_meV_per_atom": 30, "magnetic_order": "ferromagnetic", "kind_of_order_is_decided_in_this_method": false}, "notes_on_the_results": {"notes": ["The free electrons' plasma energy is 3.17 eV (3.1 across c and 3.3 along c). The mean ε₁ first rises through zero at 1.66 eV, but with an ε₂ of 8.4 that is too damped to count as a plasmon. The lowest zero that is sharp, or has little loss, is the plasmon at 4.87 eV. By axis, the lowest plasmons are: 4.78 eV (a zero at 0.62 eV is too damped) across c and 5.06 eV (a zero at 1.23 eV is too damped) along c.", "Up to 8 eV, the mean ε₂ of the transitions between bands has local peaks of 13 at 2.6 eV and 6.8 at 5.6 eV. It is already over 1 at 0.3 eV, the lowest energy that is looked at, so no onset is given. It is over 1 at the plasmon, so no clear window, in which it would stay under 1, opens there.", "Between 0.5 and 5 eV, a small sphere of it in water absorbs with its most prominent peak at 4.76 eV, where its cross-section for each volume is 86 μm² per μm³ and ε is −2.6 + 4.3i for the polarisation that absorbs most. The sphere's plasmon needs ε₁ near −3.5 and a small ε₂.", "From 3.78 eV to 4.45 eV, ε₁ is negative for one polarisation and positive for another, and that is the widest of several such stretches. But to count as hyperbolic it has to be larger in size than ε₂ in both, and no such range is 0.05 eV wide. Within that stretch it comes nearest at 4.24 eV, where ε is 1.3 + 7.6i across c and −2.8 + 7.2i along c.", "The remaining notes are on the crystal's structure and ground state.", "The magnetic order is undecided, since the lowest states are too close to rank with confidence. DFT often gives a metal weak moments that the real one lacks, so this one's may not be real."]}, "run_times": {"this_property": ["r²SCAN single point with independent-particle optics (6 atoms, 864 k-points, 82 bands, k·p interpolation between the k-points, spin-polarised): 1.8 min on 4 vCPUs (AMD EPYC)."]}}